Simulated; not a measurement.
{"formula": "CH2ClF", "space_group": "P2_1", "property": "relaxed structure and formation energy", "method": {"name": "r²SCAN+rVV10", "program": "dft", "known_error": "On molecular and organic crystals with hydrogen in our tests, none with a Hubbard U, it put 14 formation energies 0.1 eV per atom below their measured enthalpies, and made volumes 5% too small, on average. Its competing phases and elements may have used any of our builds. Put on one zero, their energies agreed within 0.13 meV per atom in nine of ten, but about one magnetic run in fifty ended in another state."}, "notes": ["A learned potential took the relaxation's first steps, and DFT finished it. No distortion of lower symmetry was looked for, except any that an order of spins or orbitals brings, so the crystal may be unstable against one.", "The hull is built from a list of measured and predicted phases of these elements, in the same method. Most of those were relaxed by a learned potential and then loosely by DFT, which in a few left the potential's cell as it was.", "The formation energy leaves out zero-point energy, which matters with so much hydrogen.", "The cohesive energy is relative to free atoms, and not to free molecules.", "An organic compound can lie far above the hull and still keep, since its bonds change only over high barriers.", "A label such as H1 counts that element's sites, in the structure's order.", "The formation energy is relative to graphite, H₂ molecules, Cl₂ molecules and F₂ molecules.", "Another structure of this formula may hold other molecules, as an isomer does, and then isn't a form of the same compound.", "In a crystal of molecules, the gap in r²SCAN+rVV10 was typically 35 to 45% narrower than by G₀W₀ in our tests."], "structure": {"cell": {"a": 4.968, "b": 4.024, "c": 6.625, "beta": 108.79}, "sites": [["C", "2a", 0.1478, 0, 0.3097], ["H", "2a", 0.0772, 0.4475, 0.7636], ["H", "2a", 0.1962, 0.2617, 0.3418], ["Cl", "2a", 0.3272, 0.8629, 0.1311], ["F", "2a", 0.2484, 0.825, 0.4969]], "relaxed_in": "r²SCAN+rVV10", "before_relaxation": {"source": "a measured one from the Crystallography Open Database", "space_group": "P2_1", "cell": {"a": 5.021, "b": 4.148, "c": 6.768, "beta": 108.21}, "sites": [["C", "2a", 0.1494, 0, 0.3084], ["H", "2a", 0.072, 0.4662, 0.765], ["H", "2a", 0.208, 0.2513, 0.35], ["Cl", "2a", 0.3301, 0.8663, 0.1339], ["F", "2a", 0.2372, 0.8177, 0.486]]}}, "values": {"formation_energy_eV_per_atom": -0.696, "energy_above_hull_meV_per_atom": 229, "cohesive_energy_eV_per_atom": 3.61, "band_gap_eV": 6.55, "gap_is_direct": false, "least_direct_gap_eV": 6.59, "density_g_per_cm3": 1.81, "volume_Å3_per_atom": 12.54, "magnetic_order": "none", "dimensions_of_bonding": 0, "is_polar": true, "nearest_neighbours_Å": {"C–H": 1.09, "C–F": 1.37, "C–Cl": 1.78}, "neighbours": {"C": "2 H at 1.09 Å (114° apart), 1 F at 1.37 Å and 1 Cl at 1.78 Å (F–C–Cl 109°)", "H1": "1 C at 1.09 Å", "H2": "1 C at 1.09 Å", "Cl": "1 C at 1.78 Å", "F": "1 C at 1.37 Å"}, "lowest_mixture_of_other_formulas": [{"formula": "HCl", "space_group": "Cmc2_1", "share_of_atoms": 0.4, "formation_energy_eV_per_atom": -0.632, "structure_is_from": "the Materials Project"}, {"formula": "HF", "space_group": "Cmc2_1", "share_of_atoms": 0.4, "formation_energy_eV_per_atom": -1.678, "structure_is_from": "our own calculations"}, {"formula": "C", "share_of_atoms": 0.2}], "energy_above_that_mixture_meV_per_atom": 229}, "measured": ["Measured at 30 K: a = 5.021 Å, b = 4.148 Å, c = 6.768 Å and β = 108.21° (Binbrek et al., Acta Crystallographica C, 2002; COD 2013049). The relaxed volume is 6.4% smaller. In the measured cell, the relaxed fractional coordinates put every atom within 0.09 Å of its measured place.", "Measured: volume 13.39 Å³/atom (30 K, diffraction)."], "notes_on_the_results": {"notes": ["Its volume ends 6% smaller than in the measured structure from which it began. The calculation leaves out thermal and zero-point expansion.", "The strongest bonds, judged by their lengths, form separate CH₂ClF groups, and the shortest contact between those is H–F at 2.47 Å. Between atoms other than H it is C–F at 2.97 Å.", "Another structure of this formula, in space group P2_1 too, lies 2 meV per atom above the crystal, which counts as a tie, and has nearly the same volume.", "No moments survive from a start with parallel spins.", "The band gap is indirect, from a point near k = (0.49, 0.42, 0.03) to the zone-boundary point k = (0.5, 0, 0). The least direct gap lies at the zone-boundary point k = (0.5, 0, 0). Here k is in the reciprocal axes of the conventional cell."]}, "run_times": {"relaxation_and_ground_state": ["r²SCAN+rVV10 single point (10 atoms, 72 k-points, spin-polarised): 10 s on 4 vCPUs (AMD EPYC).", "r²SCAN+rVV10 relaxation, 2 runs (10 atoms): 8 s (288 k-points, 2 steps) and 13 s (72 k-points, 11 steps) on 16 vCPUs (AMD EPYC).", "r²SCAN+rVV10 single point with band energies (10 atoms, 72 k-points, bands at 163 k-points): 7 s on 16 vCPUs (AMD EPYC).", "r²SCAN+rVV10 single point with band energies (10 atoms, 72 k-points, bands at 54 k-points): 8 s on 4 vCPUs (AMD EPYC).", "Together these used 8.7 vCPU-minutes."]}}